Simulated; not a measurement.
{"formula": "SrGa2Ge2", "space_group": "P-3m1", "property": "Bader charges", "method": {"name": "r²SCAN, with Bader's analysis of the density", "program": "our DFT code", "known_error": "In our tests on over 100 crystals, our DFT code's and VASP's mean charges of an element differed by 0.01 e in the median, and by about 0.3 e at most, in perchlorates, where our DFT code's match a calculation with all the electrons."}, "notes": ["A Bader charge is not an oxidation state: in a salt it's usually smaller, and in an alloy it also counts how the atoms share the space.", "Our own script averages the atoms' charges, and gives any maximum of the density on a bond between two like atoms of a non-metal or metalloid to those atoms.", "Electrons between the atoms, as in an electride, count as an atom's unless the density has a maximum there."], "structure": {"cell": {"a": 4.241, "c": 7.452}, "sites": [["Sr", "1a", 0, 0, 0], ["Ga", "2d", "1/3", "2/3", 0.3652], ["Ge", "2d", "1/3", "2/3", 0.7261]], "relaxed_in": "r²SCAN", "starting_structure": "a calculated one from the Alexandria database"}, "values": {"mean_charges_e": {"Sr": 1.38, "Ga": 0.3, "Ge": -0.99}, "mean_basin_volumes_Å3": {"Sr": 19.8, "Ga": 19.3, "Ge": 28.8}}, "ground_state": {"method": "r²SCAN", "program": "our DFT code", "energy_above_hull_meV_per_atom": 36, "magnetic_order": "none"}, "run_times": {"this_property": ["Our DFT code, r²SCAN single point with Bader charges (5 atoms, 972 k-points): 29 s on 4 vCPUs (Intel Xeon)."]}}